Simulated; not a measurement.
{"formula": "BAs", "space_group": "F-43m", "property": "the elastic constants, and the bulk, shear and Young's moduli", "method": {"name": "small strains, starting from the crystal as relaxed in PBEsol", "program": "our DFT code", "run_in": "PBEsol", "as_run": ["Our DFT code strained the relaxed crystal, in PBEsol."], "in_general": "The cell is strained slightly along each independent direction, its atoms are relaxed, and the elastic constants are read from the stresses, in the ground state's own method and magnetic order. The moduli are Hill's means for a dense polycrystal at 0 K. They say how a perfect crystal gives at first, and nothing of when it yields or breaks. Our DFT code, VASP or ABINIT gives the forces and stresses, and our own scripts fit the constants to them. Outside our DFT code they also relax the atoms, and they correct VASP's stress for its cutoff."}, "notes": ["Our DFT code strained the relaxed crystal, in PBEsol."], "values": {"bulk_modulus_in_GPa": 140, "shear_modulus_in_GPa": 129, "Young's_modulus_in_GPa": 296}, "structure": {"cell": {"a": 4.768}, "sites": [["B", "4a", 0, 0, 0], ["As", "4c", 0.25, 0.25, 0.25]], "relaxed_in": "PBEsol", "starting_structure": "a measured one from the Crystallography Open Database"}, "notes_on_the_results": {"notes": ["Elastic constants in GPa (atoms relaxed under strains of about 1%): C₁₁ = 278, C₁₂ = 71.9, C₄₄ = 150.", "A polycrystal, by Hill's mean: bulk modulus 140 GPa, shear modulus 129 GPa, Young's modulus 296 GPa, Poisson's ratio 0.15."]}, "run_times": {"this_calculation": ["Our DFT code, PBEsol relaxation in a fixed cell for the elastic constants, 2 runs (2 atoms, 9×9×9 k-mesh, 3 steps): 4 s each on 4 vCPUs (Intel Xeon)."]}}